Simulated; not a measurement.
{"material": "amorphous B₂O₃ on monolayer WS₂", "family": "amorphous insulators on monolayer channels", "design": {"channel": "WS2", "host": "B", "guest": null, "share": 0.4, "nitrogen": 0}, "what": "one periodic stack of amorphous B₂O₃ and monolayer WS₂, with two interfaces", "formula": "W12B58H8O91S24", "method": "A stack is periodic, with one perfect trigonal prismatic sheet of 12 formula units between the two faces of a film of the insulator. The film was melted and quenched alone by the learned potential PET-MAD, with every mass set to 25 u, and four hydrogens on each face, which extra anions balance (two H₂O in an oxide). Restraints kept it within 21 Å, the anions apart, and each hydrogen on an anion near its face. That potential, with D3's dispersion, laid the sheet on the film and set the stack's height. Then r²SCAN+rVV10 relaxed its atoms for up to about eight steps at Γ, and r²SCAN at one other k-point lined up the sheet and the film's middle by the potentials at their atoms. The insulator's edges are medians over 6 cells of the glass alone, which PET-MAD quenched and r²SCAN relaxed. They are from PBE0 with 1/ε∞ of exact exchange, in one snapshot of PET-MAD's zero-point and 300 K vibrations. The sheet is cut from the 2H crystal, as r²SCAN+rVV10 relaxes that. Its edges are the free sheet's in HSE06, each moved as spin–orbit coupling moves r²SCAN's. The code is our DFT code, but for the crystal, the spin–orbit shifts and the glass's ε∞, which are VASP's.", "check_against_measurements": {"summary": "This method failed its check, against 20 barriers for holes by photoemission on MoS₂ and WS₂ of one or more layers. A change of insulator was 1.31 eV off (root mean square), where 0.5 was allowed and predicting no change gives 1.28. The values were 1.0 eV off, and the worst, one each of TiO₂ and ZnO, 2.5 eV. Three changes of channel on silica were 0.95 eV off, against 0.57. Six conduction edges by internal photoemission were from 0.4 eV too low to 1.4 eV too high. These figures are from before hydrogen was tethered to the anions in the melt. The channel's gap, which the barrier for electrons subtracts, is unchecked, as are the density, the permittivity and the bonds.", "properties": {}}, "caveats": ["The barriers rest on the dipoles of the film's faces, which the potential and the assumed amount of hydrogen set, and the standard errors leave that out. The potential feels no long-range field, and nothing keeps a film unpolarised. So a stack's barriers are for the film's middle, between faces whose own can differ by 2 eV. An insulator that is grown on a sheet may meet it quite differently, and its screening of the sheet's gap isn't included.", "A stack has a gap if r²SCAN gives it over 0.3 eV at its one k-point. The others are averaged in, and the mean is unsound if they are the majority.", "By our own rule, a cell is partly crystallised if its cations' strongest Bragg peak is over half a perfect crystal's. Glassy ones have 0.15 to 0.4 of it, and some lie between.", "The hybrid's gaps of these glasses can miss those of real films by about 2 eV either way. Silica's is 9.9 eV against a measured 8.9 (Afanas'ev and Stesmans, 2000).", "The quick quench leaves defects in some films, such as molecules of water, or silicon with under four anions."], "this_stack": {"electron_barrier_ev": 3.433, "hole_barrier_ev": 4.86, "r2scan_gap_at_one_k_point_ev": 2.473}, "mean_of_all_stacks": {"electron_barrier_ev": 3.648, "hole_barrier_ev": 4.646, "percent_with_a_gap": 93.75}, "partly_crystallised": false, "strongest_bragg_peak_of_the_cations": 0.117, "closest_pair_across_without_hydrogen": {"atoms": "S–B", "angstrom": 2.99}, "hydrogens_on_no_anion": 0, "oxygens_with_two_or_more_hydrogens": 2, "quench_ps": 14.7, "structure_from_learned_potential": {"lattice_angstrom": [[10.97, 0.0, 0.0], [-5.485, 9.5, 0.0], [0.0, 0.0, 27.741]], "sites_fractional": [["W", 0.1757, 0.6765, 0.0478], ["S", 0.8429, 0.3425, 0.9913], ["S", 0.8419, 0.3424, 0.104], ["W", 0.3428, 0.0096, 0.048], ["S", 0.009, 0.6767, 0.9915], ["S", 0.0087, 0.6756, 0.1043], ["W", 0.1763, 0.177, 0.0486], ["S", 0.8432, 0.8434, 0.9914], ["S", 0.8412, 0.8425, 0.1041], ["W", 0.3428, 0.5104, 0.0479], ["S", 0.0103, 0.1757, 0.9921], ["S", 0.0087, 0.1762, 0.1045], ["W", 0.5085, 0.8428, 0.0471], ["S", 0.1756, 0.5096, 0.9915], ["S", 0.1762, 0.5106, 0.1042], ["W", 0.5095, 0.343, 0.0478], ["S", 0.1752, 0.0094, 0.9929], ["S", 0.1753, 0.0093, 0.1047], ["W", 0.676, 0.6761, 0.0474], ["S", 0.3425, 0.3434, 0.9922], ["S", 0.3435, 0.3445, 0.1045], ["W", 0.8431, 0.0095, 0.0479], ["S", 0.5093, 0.6764, 0.991], ["S", 0.5103, 0.6778, 0.1033], ["W", 0.6757, 0.1763, 0.0475], ["S", 0.3413, 0.8431, 0.991], ["S", 0.3431, 0.8432, 0.1037], ["W", 0.8422, 0.5092, 0.0476], ["S", 0.5085, 0.176, 0.9912], ["S", 0.51, 0.1765, 0.1041], ["W", 0.0081, 0.8421, 0.0483], ["S", 0.6759, 0.5095, 0.991], ["S", 0.6761, 0.5102, 0.1038], ["W", 0.0093, 0.3427, 0.0479], ["S", 0.677, 0.0099, 0.9912], ["S", 0.6753, 0.0089, 0.1035], ["B", 0.3022, 0.4386, 0.5615], ["O", 0.2755, 0.1752, 0.3754], ["B", 0.3495, 0.1643, 0.3399], ["O", 0.4889, 0.6907, 0.2101], ["O", 0.0651, 0.5222, 0.6213], ["B", 0.8654, 0.0352, 0.7926], ["O", 0.269, 0.0181, 0.8777], ["O", 0.6856, 0.6638, 0.1999], ["O", 0.1354, 0.8314, 0.2395], ["B", 0.2239, 0.882, 0.862], ["O", 0.7781, 0.9053, 0.7735], ["B", 0.947, 0.4109, 0.4068], ["O", 0.5686, 0.9946, 0.3653], ["B", 0.9691, 0.9129, 0.665], ["O", 0.2552, 0.2254, 0.4543], ["O", 0.7806, 0.4122, 0.7773], ["O", 0.6776, 0.9144, 0.5138], ["B", 0.8774, 0.2183, 0.8443], ["B", 0.6784, 0.3563, 0.5311], ["B", 0.7743, 0.0322, 0.2106], ["B", 0.8369, 0.0438, 0.6781], ["O", 0.6895, 0.1346, 0.4317], ["B", 0.9852, 0.8236, 0.8739], ["O", 0.8164, 0.3897, 0.6204], ["B", 0.5275, 0.8888, 0.3323], ["B", 0.8804, 0.1784, 0.6047], ["O", 0.5783, 0.2079, 0.6352], ["B", 0.2987, 0.8298, 0.6937], ["O", 0.2086, 0.1921, 0.8994], ["O", 0.4929, 0.4979, 0.6745], ["B", 0.1769, 0.7395, 0.3974], ["O", 0.1451, 0.1599, 0.5298], ["B", 0.6997, 0.5839, 0.5695], ["O", 0.3278, 0.6227, 0.2772], ["O", 0.3756, 0.5086, 0.3417], ["O", 0.5833, 0.6427, 0.2784], ["O", 0.8272, 0.6936, 0.557], ["O", 0.1921, 0.8287, 0.582], ["O", 0.3752, 0.4377, 0.6014], ["B", 0.8288, 0.4187, 0.8248], ["O", 0.246, 0.1973, 0.7907], ["O", 0.9008, 0.8054, 0.4268], ["B", 0.3232, 0.2751, 0.4126], ["O", 0.5549, 0.7486, 0.7408], ["B", 0.0516, 0.563, 0.3407], ["O", 0.865, 0.1649, 0.6544], ["O", 0.0242, 0.4436, 0.3655], ["O", 0.3205, 0.3951, 0.5175], ["O", 0.4853, 0.2597, 0.3221], ["O", 0.782, 0.067, 0.5789], ["O", 0.7764, 0.6079, 0.288], ["O", 0.7297, 0.5959, 0.7061], ["B", 0.7057, 0.3126, 0.7445], ["B", 0.3724, 0.6825, 0.2327], ["O", 0.1788, 0.9654, 0.5167], ["O", 0.8111, 0.1153, 0.81], ["O", 0.119, 0.8237, 0.4066], ["O", 0.5961, 0.1672, 0.8596], ["B", 0.8997, 0.8203, 0.5809], ["O", 0.4079, 0.0405, 0.5826], ["O", 0.0782, 0.8992, 0.6825], ["O", 0.3199, 0.8552, 0.5045], ["B", 0.5883, 0.6658, 0.2293], ["O", 0.357, 0.7143, 0.7865], ["B", 0.4553, 0.1437, 0.2937], ["O", 0.6797, 0.0699, 0.2181], ["O", 0.9212, 0.1846, 0.8851], ["B", 0.5096, 0.0849, 0.7765], ["B", 0.1932, 0.8457, 0.5298], ["O", 0.329, 0.9075, 0.6538], ["O", 0.6417, 0.8966, 0.4271], ["O", 0.083, 0.7843, 0.8623], ["B", 0.7724, 0.6037, 0.8494], ["O", 0.2326, 0.7021, 0.4337], ["B", 0.3062, 0.9215, 0.6061], ["O", 0.8383, 0.1578, 0.5], ["B", 0.68, 0.8724, 0.738], ["B", 0.8159, 0.199, 0.4567], ["B", 0.4746, 0.4937, 0.3667], ["B", 0.1013, 0.0176, 0.5329], ["B", 0.7829, 0.7079, 0.4505], ["O", 0.6486, 0.4496, 0.5533], ["O", 0.6248, 0.1755, 0.749], ["O", 0.8909, 0.4949, 0.4198], ["O", 0.6519, 0.57, 0.8251], ["B", 0.2173, 0.7475, 0.4792], ["B", 0.4975, 0.5146, 0.625], ["O", 0.3654, 0.7534, 0.7014], ["B", 0.3837, 0.8375, 0.807], ["B", 0.6712, 0.8548, 0.4697], ["O", 0.1057, 0.9556, 0.7662], ["B", 0.1697, 0.0568, 0.8899], ["O", 0.9299, 0.5841, 0.6734], ["O", 0.8952, 0.3502, 0.8389], ["O", 0.8876, 0.8217, 0.6301], ["B", 0.3742, 0.2108, 0.7975], ["O", 0.9317, 0.3023, 0.434], ["O", 0.303, 0.7313, 0.2061], ["O", 0.2207, 0.8438, 0.7305], ["O", 0.9306, 0.7393, 0.3494], ["O", 0.7514, 0.5731, 0.4592], ["B", 0.5806, 0.5237, 0.7116], ["O", 0.4346, 0.4064, 0.4058], ["B", 0.8023, 0.5346, 0.6934], ["B", 0.8921, 0.6364, 0.3159], ["O", 0.2105, 0.4874, 0.568], ["O", 0.0946, 0.7108, 0.5034], ["B", 0.3994, 0.6292, 0.3185], ["B", 0.9851, 0.7874, 0.3945], ["B", 0.1177, 0.0793, 0.7813], ["B", 0.764, 0.0469, 0.5299], ["O", 0.868, 0.0051, 0.2038], ["B", 0.5865, 0.0399, 0.2562], ["O", 0.9752, 0.9433, 0.5574], ["B", 0.5528, 0.4551, 0.8013], ["O", 0.9443, 0.0141, 0.6832], ["O", 0.5377, 0.1308, 0.2608], ["O", 0.4718, 0.753, 0.3445], ["O", 0.029, 0.9585, 0.8889], ["O", 0.5513, 0.9259, 0.2838], ["B", 0.1365, 0.9029, 0.7259], ["O", 0.72, 0.3737, 0.6968], ["B", 0.2421, 0.2603, 0.5004], ["O", 0.7643, 0.3833, 0.492], ["O", 0.6891, 0.7413, 0.4694], ["B", 0.4243, 0.7373, 0.742], ["O", 0.3177, 0.0487, 0.3088], ["O", 0.319, 0.8455, 0.8476], ["O", 0.8447, 0.7352, 0.8688], ["B", 0.6602, 0.6044, 0.3072], ["B", 0.6299, 0.0067, 0.4101], ["B", 0.9426, 0.501, 0.6378], ["O", 0.0075, 0.0953, 0.7939], ["O", 0.5218, 0.4605, 0.7539], ["B", 0.8074, 0.4886, 0.4579], ["O", 0.6144, 0.5602, 0.353], ["B", 0.7018, 0.3127, 0.6478], ["O", 0.823, 0.5128, 0.8549], ["O", 0.4002, 0.1092, 0.7817], ["O", 0.4758, 0.3267, 0.8231], ["O", 0.4936, 0.9565, 0.7855], ["O", 0.1683, 0.6886, 0.351], ["B", 0.0863, 0.4323, 0.5912], ["O", 0.9531, 0.5563, 0.3087], ["O", 0.9871, 0.2952, 0.5844], ["O", 0.6132, 0.2218, 0.5487], ["B", 0.5316, 0.1556, 0.5879], ["O", 0.7094, 0.962, 0.6995], ["O", 0.6215, 0.6054, 0.6035], ["H", 0.7556, 0.6535, 0.2178], ["H", 0.13, 0.8915, 0.2154], ["H", 0.1806, 0.8922, 0.267], ["H", 0.2319, 0.7459, 0.2221], ["H", 0.9731, 0.2627, 0.9066], ["H", 0.5165, 0.1681, 0.874], ["H", 0.3088, 0.2549, 0.8987], ["H", 0.5949, 0.0859, 0.8734]]}, "structure_after_r2scan": {"lattice_angstrom": [[10.97, 0.0, 0.0], [-5.485, 9.5, 0.0], [0.0, 0.0, 27.741]], "sites_fractional": [["W", 0.2001, 0.6787, 0.048], ["S", 0.8672, 0.3452, 0.9914], ["S", 0.8661, 0.3448, 0.1047], ["W", 0.3672, 0.0114, 0.0483], ["S", 0.0331, 0.679, 0.9915], ["S", 0.0332, 0.6777, 0.1048], ["W", 0.2002, 0.1786, 0.0487], ["S", 0.8664, 0.845, 0.9919], ["S", 0.8654, 0.8442, 0.1053], ["W", 0.3668, 0.5122, 0.0481], ["S", 0.0338, 0.178, 0.9923], ["S", 0.0329, 0.1781, 0.1053], ["W", 0.5328, 0.8447, 0.0474], ["S", 0.1996, 0.5114, 0.9916], ["S", 0.2003, 0.5124, 0.1048], ["W", 0.5336, 0.3452, 0.0483], ["S", 0.1997, 0.011, 0.9928], ["S", 0.2002, 0.0112, 0.1052], ["W", 0.6997, 0.6784, 0.0481], ["S", 0.3668, 0.345, 0.992], ["S", 0.3674, 0.3461, 0.105], ["W", 0.8666, 0.0113, 0.0485], ["S", 0.5333, 0.6779, 0.9911], ["S", 0.5331, 0.6793, 0.1041], ["W", 0.7, 0.1786, 0.0478], ["S", 0.366, 0.8453, 0.9911], ["S", 0.3674, 0.8448, 0.1045], ["W", 0.8667, 0.5116, 0.0479], ["S", 0.5328, 0.1784, 0.9914], ["S", 0.5339, 0.1784, 0.1047], ["W", 0.0323, 0.8443, 0.0486], ["S", 0.6998, 0.5116, 0.9914], ["S", 0.7005, 0.512, 0.1047], ["W", 0.0333, 0.3449, 0.0484], ["S", 0.7008, 0.012, 0.9913], ["S", 0.6987, 0.0113, 0.1041], ["B", 0.3031, 0.4562, 0.5665], ["O", 0.2359, 0.176, 0.3804], ["B", 0.3105, 0.1674, 0.3444], ["O", 0.4567, 0.7036, 0.2148], ["O", 0.0734, 0.549, 0.6322], ["B", 0.8629, 0.0164, 0.7909], ["O", 0.2646, 0.9994, 0.871], ["O", 0.6208, 0.6274, 0.2023], ["O", 0.0858, 0.8223, 0.2541], ["B", 0.2168, 0.8641, 0.8541], ["O", 0.774, 0.8893, 0.7701], ["B", 0.9627, 0.4357, 0.4063], ["O", 0.5831, 0.0075, 0.371], ["B", 0.9853, 0.9202, 0.6593], ["O", 0.208, 0.2319, 0.4583], ["O", 0.7711, 0.405, 0.7751], ["O", 0.7105, 0.9437, 0.5163], ["B", 0.8732, 0.2052, 0.8409], ["B", 0.6993, 0.3537, 0.5308], ["B", 0.7222, 0.0149, 0.2161], ["B", 0.85, 0.0475, 0.6773], ["O", 0.7335, 0.1494, 0.4317], ["B", 0.9804, 0.8068, 0.8708], ["O", 0.8269, 0.4013, 0.6235], ["B", 0.516, 0.9001, 0.3386], ["B", 0.9123, 0.2038, 0.6089], ["O", 0.5926, 0.2042, 0.6318], ["B", 0.3036, 0.8193, 0.6874], ["O", 0.2091, 0.1738, 0.8976], ["O", 0.4758, 0.4903, 0.6743], ["B", 0.1575, 0.7681, 0.3863], ["O", 0.1409, 0.1569, 0.5378], ["B", 0.7116, 0.5656, 0.5732], ["O", 0.3004, 0.6374, 0.2828], ["O", 0.3402, 0.5178, 0.347], ["O", 0.5466, 0.6449, 0.2822], ["O", 0.8367, 0.6731, 0.5586], ["O", 0.227, 0.8278, 0.5742], ["O", 0.4051, 0.448, 0.5919], ["B", 0.8192, 0.4043, 0.8224], ["O", 0.2415, 0.1775, 0.7873], ["O", 0.8769, 0.8072, 0.427], ["B", 0.2801, 0.2783, 0.4167], ["O", 0.5586, 0.738, 0.7317], ["B", 0.026, 0.5729, 0.3362], ["O", 0.8831, 0.1758, 0.6578], ["O", 0.025, 0.4655, 0.3623], ["O", 0.2655, 0.4, 0.5218], ["O", 0.4359, 0.27, 0.322], ["O", 0.827, 0.0959, 0.5794], ["O", 0.7275, 0.5901, 0.2903], ["O", 0.7084, 0.5907, 0.7103], ["B", 0.6987, 0.3065, 0.742], ["B", 0.3455, 0.7031, 0.2391], ["O", 0.225, 0.0002, 0.5226], ["O", 0.8111, 0.0996, 0.8069], ["O", 0.0947, 0.8458, 0.3981], ["O", 0.5927, 0.1402, 0.8535], ["B", 0.9124, 0.8097, 0.5751], ["O", 0.4573, 0.0193, 0.5775], ["O", 0.0964, 0.907, 0.6753], ["O", 0.3438, 0.8789, 0.4926], ["B", 0.5441, 0.6594, 0.2326], ["O", 0.3604, 0.7003, 0.7785], ["B", 0.4202, 0.1502, 0.2988], ["O", 0.642, 0.0713, 0.2226], ["O", 0.9155, 0.1743, 0.8825], ["B", 0.5101, 0.0725, 0.7706], ["B", 0.2265, 0.8676, 0.5239], ["O", 0.3429, 0.9052, 0.6493], ["O", 0.6493, 0.9003, 0.4317], ["O", 0.0755, 0.7675, 0.8555], ["B", 0.7622, 0.5866, 0.8488], ["O", 0.2341, 0.745, 0.4191], ["B", 0.3396, 0.9134, 0.6002], ["O", 0.8879, 0.1828, 0.4995], ["B", 0.6839, 0.8633, 0.7328], ["B", 0.8588, 0.2218, 0.4563], ["B", 0.4362, 0.4969, 0.3711], ["B", 0.1193, 0.0211, 0.5336], ["B", 0.7708, 0.7077, 0.4545], ["O", 0.6541, 0.4326, 0.5551], ["O", 0.628, 0.1683, 0.745], ["O", 0.9001, 0.514, 0.42], ["O", 0.64, 0.5538, 0.8257], ["B", 0.2315, 0.7854, 0.4663], ["B", 0.5068, 0.5091, 0.6256], ["O", 0.364, 0.7361, 0.6936], ["B", 0.3809, 0.8221, 0.7984], ["B", 0.6828, 0.8659, 0.475], ["O", 0.1038, 0.9376, 0.7603], ["B", 0.1682, 0.039, 0.8869], ["O", 0.9142, 0.5905, 0.6788], ["O", 0.8873, 0.3351, 0.8331], ["O", 0.9056, 0.8361, 0.6231], ["B", 0.3712, 0.1939, 0.7934], ["O", 0.9661, 0.3376, 0.435], ["O", 0.2815, 0.7637, 0.2157], ["O", 0.2225, 0.8305, 0.7237], ["O", 0.8846, 0.7256, 0.35], ["O", 0.7482, 0.5747, 0.4616], ["B", 0.5595, 0.5196, 0.7137], ["O", 0.3932, 0.4081, 0.41], ["B", 0.7823, 0.5327, 0.6961], ["B", 0.8467, 0.6226, 0.3164], ["O", 0.2435, 0.5284, 0.5875], ["O", 0.115, 0.7508, 0.4942], ["B", 0.3706, 0.641, 0.324], ["B", 0.9539, 0.7913, 0.3914], ["B", 0.1143, 0.0579, 0.7785], ["B", 0.8078, 0.0751, 0.5302], ["O", 0.8022, 0.9689, 0.2113], ["B", 0.5534, 0.0474, 0.2617], ["O", 0.9844, 0.9144, 0.5438], ["B", 0.5392, 0.442, 0.801], ["O", 0.9554, 0.0145, 0.6806], ["O", 0.5074, 0.141, 0.2671], ["O", 0.4517, 0.763, 0.3503], ["O", 0.0274, 0.9405, 0.8875], ["O", 0.5209, 0.9366, 0.2905], ["B", 0.143, 0.8951, 0.7194], ["O", 0.7036, 0.3725, 0.6955], ["B", 0.2075, 0.2645, 0.5058], ["O", 0.7855, 0.3955, 0.4917], ["O", 0.6842, 0.7422, 0.4787], ["B", 0.426, 0.7229, 0.7339], ["O", 0.2912, 0.0472, 0.3184], ["O", 0.3089, 0.8261, 0.8373], ["O", 0.839, 0.7194, 0.8669], ["B", 0.618, 0.5985, 0.3104], ["B", 0.653, 0.0175, 0.4134], ["B", 0.9433, 0.5163, 0.6443], ["O", 0.0037, 0.0687, 0.7946], ["O", 0.4977, 0.4559, 0.7556], ["B", 0.8155, 0.5002, 0.4584], ["O", 0.5752, 0.5581, 0.3568], ["B", 0.7057, 0.3178, 0.6468], ["O", 0.8095, 0.4925, 0.8542], ["O", 0.4006, 0.0967, 0.7757], ["O", 0.472, 0.3086, 0.8195], ["O", 0.4918, 0.9422, 0.7775], ["O", 0.1331, 0.7082, 0.341], ["B", 0.1104, 0.4672, 0.6037], ["O", 0.9102, 0.5447, 0.309], ["O", 0.0189, 0.3293, 0.5937], ["O", 0.6519, 0.2196, 0.547], ["B", 0.5657, 0.146, 0.5845], ["O", 0.7201, 0.9613, 0.6965], ["O", 0.6448, 0.5839, 0.6123], ["H", 0.6828, 0.6044, 0.2199], ["H", 0.0731, 0.8803, 0.2309], ["H", 0.1371, 0.884, 0.2808], ["H", 0.2055, 0.7682, 0.2327], ["H", 0.9613, 0.2521, 0.9046], ["H", 0.5193, 0.1402, 0.8727], ["H", 0.3088, 0.238, 0.8947], ["H", 0.5979, 0.0603, 0.8652]]}, "definitions": "The barrier for holes is the channel's valence edge less the insulator's, and that for electrons is the insulator's conduction edge less the channel's. By our own rule, the glass's valence edge passes over one filled level for every 20 anions, which in oxides usually puts it 0.2 to 0.7 eV under the highest, and with nitrogen can put it further. Its conduction edge passes over up to as many empty levels that are spread over fewer than ten atoms.", "run_times": ["r²SCAN and HSE06 on the channel in our DFT code, 2 runs (3 to 12 atoms): 22 to 28 s each on 16 vCPUs (AMD EPYC, Intel Xeon).", "melt, quench and vibrations of the glass with PET-MAD, 6 runs (130 atoms): 1,594 to 1,760 s each on 4 vCPUs (Intel Xeon).", "r²SCAN relaxation of the glass in our DFT code, 6 runs (130 atoms): 505 to 1,236 s each on 16 vCPUs (AMD EPYC, Intel Xeon).", "levels of the glass in our DFT code, once with HSE06 and twice with dielectric-dependent PBE0, 6 runs (130 atoms): 222 to 370 s each on 16 vCPUs (AMD EPYC, Intel Xeon).", "melt and quench of the film with PET-MAD, 16 runs (157 atoms): 2,784 to 7,481 s each on 4 vCPUs (AMD EPYC).", "relaxation of the sheet on the film with PET-MAD and D3, 16 runs (193 atoms): 373 to 783 s each on 4 vCPUs (AMD EPYC, Intel Xeon).", "r²SCAN+rVV10 relaxation of the stack in our DFT code, 16 runs (193 atoms): 59 to 143 s each on 16 vCPUs (AMD EPYC, Intel Xeon)."]}